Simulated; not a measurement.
{"formula": "Ti6MoNi5", "space_group": "Immm", "property": "relaxed structure and formation energy", "method": {"name": "r²SCAN", "program": "dft", "known_error": "On magnetic metals in our tests, it missed measured formation enthalpies by 0.08 eV per atom and volumes by 2% on average. Its competing phases and elements may have used any of our builds. Put on one zero, their energies agreed within 0.13 meV per atom in nine of ten, but about one magnetic run in fifty ended in another state."}, "notes": ["A learned potential took the relaxation's first steps, and DFT finished it. No distortion of lower symmetry was looked for, except any that an order of spins or orbitals brings, so the crystal may be unstable against one.", "The hull is built from a list of measured and predicted phases of these elements, in the same method. Most of those were relaxed by a learned potential and then loosely by DFT, which in a few left the potential's cell as it was.", "In our tests the cohesive energies of 22 transition metals missed by 0.4 eV per atom on average, and a compound carries its elements' errors in proportion.", "The states at the Fermi level are averaged over about 0.1 eV.", "A label such as Ti1 counts that element's sites, in the structure's order.", "The formation energy is relative to ω-Ti (lower in r²SCAN than its usual form), bcc Mo and ferromagnetic fcc Ni.", "Our list of phases has no other structure of this formula, so none was compared."], "caution": "Some of these results are doubtful; see the notes after them.", "values": {"formation_energy_eV_per_atom": -0.314, "energy_above_hull_meV_per_atom": 45, "cohesive_energy_eV_per_atom": 5.06, "band_gap_eV": 0.0, "states_at_fermi_level_per_eV_per_atom": 1.11, "unenhanced_sommerfeld_coefficient_mJ_per_K2_per_mol_of_atoms": 2.61, "density_g_per_cm3": 6.81, "volume_Å3_per_atom": 13.76, "magnetic_order": "antiferromagnetic", "kind_of_order_is_decided_in_this_method": false, "net_moment_μB_per_formula_unit": 0.0, "dimensions_of_bonding": 3, "is_polar": false, "nearest_neighbours_Å": {"Ti–Ni": 2.52, "Ti–Mo": 2.63}, "neighbours": {"Ti1": "6 Ni (2 at 2.60, 2 at 2.62 and 2 at 2.69 Å), 2 Mo at 2.63 Å and 6 Ti (1 at 2.94, 4 at 3.03 and 1 at 3.06 Å)", "Ti2": "7 Ni at 2.52 to 2.63 Å, 1 Mo at 2.63 Å and 6 Ti (1 at 2.96, 2 at 3.02 and 3 at 3.03 Å)", "Mo": "8 Ti at 2.63 Å and 6 Ni (2 at 3.00 and 4 at 3.02 Å)", "Ni1": "8 Ti (4 at 2.60 and 4 at 2.61 Å) and 2 Mo at 3.00 Å", "Ni2": "8 Ti (2 at 2.60, 2 at 2.62 and 4 at 2.63 Å), 4 Ni (2 at 2.95 and 2 at 3.00 Å) and 2 Mo at 3.02 Å", "Ni3": "8 Ti (2 at 2.52, 4 at 2.61 and 2 at 2.69 Å) and 4 Ni (2 at 2.95 and 2 at 3.00 Å)"}, "lowest_mixture_of_other_formulas": [{"formula": "TiNi", "space_group": "Cmcm", "share_of_atoms": 0.667, "formation_energy_eV_per_atom": -0.4, "structure_is_from": "the Materials Project"}, {"formula": "Ti2MoNi", "space_group": "Fm-3m", "share_of_atoms": 0.333, "formation_energy_eV_per_atom": -0.278, "structure_is_from": "the Materials Project"}], "energy_above_that_mixture_meV_per_atom": 45}, "structure": {"cell": {"a": 4.288, "b": 5.996, "c": 12.839}, "sites": [["Ti", "4g", 0, 0.2552, 0], ["Ti", "8l", 0, 0.2471, 0.3328], ["Mo", "2b", 0, 0.5, 0.5], ["Ni", "2c", 0.5, 0.5, 0], ["Ni", "4i", 0, 0, 0.1661], ["Ni", "4j", 0.5, 0, 0.3243]], "relaxed_in": "r²SCAN", "before_relaxation": {"source": "a calculated one from the Alexandria database", "space_group": "Immm", "cell": {"a": 4.306, "b": 6.079, "c": 12.843}, "sites": [["Ti", "4g", 0, 0.2543, 0], ["Ti", "8l", 0, 0.2476, 0.3323], ["Mo", "2b", 0, 0.5, 0.5], ["Ni", "2c", 0.5, 0.5, 0], ["Ni", "4i", 0, 0, 0.1661], ["Ni", "4j", 0.5, 0, 0.3266]]}}, "notes_on_the_results": {"notes": ["The magnetic order is undecided, since the lowest states are too close to rank with confidence. DFT often gives a metal weak moments that the real one lacks, so this one's may not be real."]}, "run_times": {"relaxation_and_ground_state": ["The learned potential PET-OMat, first guess at the structure, which DFT may not use (12 atoms): 7 s on 4 vCPUs (Intel Xeon).", "r²SCAN single point, 13 runs (12 atoms): from 11 s (192 k-points, light settings) to 75 s (192 k-points, spin-polarised, light settings) on 4 vCPUs (AMD EPYC), summing to 9.0 min.", "r²SCAN single point, 19 runs: from 10 s (12 atoms, 576 k-points) to 89 s (24 atoms, 128 k-points, spin-polarised, light settings) on 16 vCPUs (AMD EPYC), summing to 13 min.", "r²SCAN relaxation, 3 runs: from 21 s (12 atoms, 576 k-points, 5 steps) to 2.2 min (24 atoms, 288 k-points, spin-polarised, 5 steps) on 16 vCPUs (AMD EPYC), summing to 4.0 min.", "r²SCAN single point with band energies (24 atoms, 288 k-points, bands at 209 k-points, spin-polarised): 2.2 min on 16 vCPUs (AMD EPYC).", "Together these used 5.7 vCPU-hours."]}}